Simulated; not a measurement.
{"formula": "Fe3IrPt6", "space_group": "P2_1/m", "property": "orbital make-up of the electronic states", "method": {"name": "r²SCAN, with Löwdin's projections of the states", "program": "our DFT code", "known_error": "In our tests on 61 crystals, our DFT code and VASP agreed within 0.05 eV on a centre and 1 point on a share nine times in ten, but another choice of orbitals often changes a share by 10 to 60% of itself, and typically moves a centre by 0.1 eV, or by 0.3 for an early metal's d and 0.7 for a metal's p."}, "notes": ["Our DFT code projects the states on free atoms' orbitals, made orthogonal by Löwdin's method, and our own script averages over energy, so counts and shares are approximate.", "A shell's centre is the mean energy of the middle 80% of its filled states, over all its element's atoms, and its marks are the means around their 10% and 90% points. Its count includes its share of the bonds, so a formally empty shell has one too.", "Energies are from the Fermi level, and states are counted down to −12 eV. A shell may have gaps between its marks, so its centre is a mean and needn't be a level. Weight in a distant band can pull a mark far out, and the centre too.", "Densities of states are of both spins, and are converged to about 5%, except beside narrow peaks and in dips. Those at the Fermi level are averaged over about 0.1 eV, so beside a steep edge they take in its tail.", "The rest of the states lies in shells that aren't named, such as most elements' outer s, or in no orbital, as between the atoms. Most metals' empty p shells aren't projected on, so their neighbours' counts and shares take in part of that weight.", "These states are calculated without spin–orbit coupling, which would split Ir 5d and Pt 5d.", "The remaining notes are on the crystal's structure and ground state.", "r²SCAN puts the magnetic metals Cr, Fe and Co too low in energy beside many of their compounds, so one that has been made can seem unstable, most of all where that element is among its competing phases.", "The magnetic orders were compared without spin–orbit coupling, which is strong on Ir, and can change which is lowest.", "r²SCAN can give a metal moments that are too large, or that the real one lacks, and can choose the wrong order."], "values": {"filled_shells": {"Fe 3d": {"electrons_per_atom": 6.5, "centre_eV": -3.57, "lower_mark_eV": -5.7, "upper_mark_eV": -0.9}, "Ir 5d": {"electrons_per_atom": 8.0, "centre_eV": -3.38, "lower_mark_eV": -6.5, "upper_mark_eV": -0.6}, "Pt 5d": {"electrons_per_atom": 9.0, "centre_eV": -3.74, "lower_mark_eV": -6.3, "upper_mark_eV": -1.1}}, "states_at_the_fermi_level_per_eV_per_atom": 0.72, "mean_states_per_eV_per_atom_in_ranges_from_the_fermi_level": {"−1.5 to 0 eV": 0.97, "−0.3 to 0 eV": 0.84, "0 to 0.3 eV": 0.68, "0 to 1.5 eV": 0.87}, "shares_at_the_fermi_level_percent": {"Pt 5d": 38, "Fe 3d": 32, "Ir 5d": 17, "the rest": 13}, "states_at_the_fermi_level_per_eV_per_atom_of_its_element": {"Fe 3d": 0.77, "Ir 5d": 1.26, "Pt 5d": 0.45}}, "structure": {"cell": {"a": 7.266, "b": 4.431, "c": 9.498, "beta": 108.97}, "sites": [["Fe", "2e", 0.0994, 0.25, 0.236], ["Fe", "2e", 0.2943, 0.25, 0.0315], ["Fe", "2e", 0.6984, 0.25, 0.6312], ["Ir", "2e", 0.904, 0.25, 0.4343], ["Pt", "2e", 0.0945, 0.25, 0.7314], ["Pt", "2e", 0.2999, 0.25, 0.5333], ["Pt", "2e", 0.4886, 0.25, 0.3278], ["Pt", "2e", 0.5036, 0.25, 0.8384], ["Pt", "2e", 0.7052, 0.25, 0.1353], ["Pt", "2e", 0.898, 0.25, 0.9294]], "relaxed_in": "r²SCAN", "starting_structure": "a guess, made by putting other elements into a known structure and scaling its cell"}, "ground_state": {"method": "r²SCAN", "program": "our DFT code", "energy_above_hull_meV_per_atom": 85, "magnetic_order": "ferromagnetic"}, "notes_on_the_results": {"notes": ["Within 1.5 eV of the Fermi level the density of states, per eV and atom and averaged over about 0.1 eV, is highest (1.40) at −1.40 eV. Within 1.5 eV of the Fermi level it is lowest (0.67) at +0.10 eV."]}, "run_times": {"this_property": ["Our DFT code, r²SCAN single point with density of states (20 atoms, 160 k-points, 1,200-point k-mesh for the density of states, spin-polarised): 20 min on 16 vCPUs (Intel Xeon)."]}}